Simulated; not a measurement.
{"formula": "Y2NiIrB2N2", "space_group": "P-4m2", "property": "orbital make-up of the electronic states", "method": {"name": "r²SCAN, with Löwdin's projections of the states", "program": "our DFT code", "known_error": "In our tests on 61 crystals, our DFT code and VASP agreed within 0.05 eV on a centre and 1 point on a share nine times in ten, but another choice of orbitals often changes a share by 10 to 60% of itself, and typically moves a centre by 0.1 eV, or by 0.3 for an early metal's d and 0.7 for a metal's p."}, "notes": ["Our DFT code projects the states on free atoms' orbitals, made orthogonal by Löwdin's method, and our own script averages over energy, so counts and shares are approximate.", "A shell's centre is the mean energy of the middle 80% of its filled states, over all its element's atoms, and its marks are the means around their 10% and 90% points. Its count includes its share of the bonds, so a formally empty shell has one too.", "What a shell has below the lowest energy that is counted, as in the 2s bands of N, O and F, is left out, so its count can be short.", "Energies are from the Fermi level, and states are counted down to −12 eV. A shell may have gaps between its marks, so its centre is a mean and needn't be a level. Weight in a distant band can pull a mark far out, and the centre too.", "Densities of states are of both spins, and are converged to about 5%, except beside narrow peaks and in dips. Those at the Fermi level are averaged over about 0.1 eV, so beside a steep edge they take in its tail.", "The rest of the states lies in shells that aren't named, such as most elements' outer s, or in no orbital, as between the atoms. Most metals' empty p shells aren't projected on, so their neighbours' counts and shares take in part of that weight.", "The d shell of Y is wide enough to take in part of the neighbours' states, so its weight in the filled states and at the Fermi level can be too high.", "These states are calculated without spin–orbit coupling, which would split Ir 5d."], "structure": {"cell": {"a": 3.569, "c": 7.556}, "sites": [["Y", "2g", 0, 0.5, 0.3372], ["Ni", "1a", 0, 0, 0], ["Ir", "1b", 0.5, 0.5, 0], ["B", "2g", 0, 0.5, 0.8409], ["N", "2g", 0, 0.5, 0.6444]], "relaxed_in": "r²SCAN", "starting_structure": "a calculated one from the Open Quantum Materials Database"}, "values": {"filled_shells": {"Y 4d": {"electrons_per_atom": 1.6, "centre_eV": -4.15, "lower_mark_eV": -7.6, "upper_mark_eV": -0.8}, "Ni 3d": {"electrons_per_atom": 8.8, "centre_eV": -2.64, "lower_mark_eV": -5.0, "upper_mark_eV": -1.4}, "Ir 5d": {"electrons_per_atom": 7.9, "centre_eV": -4.14, "lower_mark_eV": -7.1, "upper_mark_eV": -1.6}, "B 2p": {"electrons_per_atom": 2.3, "centre_eV": -5.27, "lower_mark_eV": -7.8, "upper_mark_eV": -1.5}, "N 2p": {"electrons_per_atom": 4.1, "centre_eV": -4.83, "lower_mark_eV": -7.2, "upper_mark_eV": -2.5}}, "states_at_the_fermi_level_per_eV_per_atom": 0.32, "mean_states_per_eV_per_atom_in_ranges_from_the_fermi_level": {"−1.5 to 0 eV": 0.25, "−0.3 to 0 eV": 0.24, "0 to 0.3 eV": 0.38, "0 to 1.5 eV": 0.31}, "shares_at_the_fermi_level_percent": {"Y 4d": 30, "Ir 5d": 18, "Ni 3d": 16, "B 2p": 12, "N 2p": 8, "the rest": 16}, "states_at_the_fermi_level_per_eV_per_atom_of_its_element": {"Y 4d": 0.38, "Ni 3d": 0.41, "Ir 5d": 0.47, "B 2p": 0.15, "N 2p": 0.11}}, "ground_state": {"method": "r²SCAN", "program": "our DFT code", "energy_above_hull_meV_per_atom": 0, "magnetic_order": "none"}, "notes_on_the_results": {"notes": ["Within 1.5 eV of the Fermi level the density of states, per eV and atom and averaged over about 0.1 eV, is highest (0.55) at the lower end of that range. Within 1.5 eV of the Fermi level it is lowest (0.10) at −0.45 eV."]}, "run_times": {"this_property": ["Our DFT code, r²SCAN single point with density of states (8 atoms, 500 k-points, 2,916-point k-mesh for the density of states): 59 s on 4 vCPUs (AMD EPYC)."]}}